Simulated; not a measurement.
{"formula": "AlHf3N2", "space_group": "P6_3/mmc", "property": "orbital make-up of the electronic states", "method": {"name": "r²SCAN, with Löwdin's projections of the states", "program": "our DFT code", "known_error": "In our tests on 61 crystals, our DFT code and VASP agreed within 0.05 eV on a centre and 1 point on a share nine times in ten, but another choice of orbitals often changes a share by 10 to 60% of itself, and typically moves a centre by 0.1 eV, or by 0.3 for an early metal's d and 0.7 for a metal's p."}, "notes": ["Our DFT code projects the states on free atoms' orbitals, made orthogonal by Löwdin's method, and our own script averages over energy, so counts and shares are approximate.", "A shell's centre is the mean energy of the middle 80% of its filled states, over all its element's atoms, and its marks are the means around their 10% and 90% points. Its count includes its share of the bonds, so a formally empty shell has one too.", "What a shell has below the lowest energy that is counted, as in the 2s bands of N, O and F, is left out, so its count can be short.", "Energies are from the Fermi level, and states are counted down to −12 eV. A shell may have gaps between its marks, so its centre is a mean and needn't be a level. Weight in a distant band can pull a mark far out, and the centre too.", "Densities of states are of both spins, and are converged to about 5%, except beside narrow peaks and in dips. Those at the Fermi level are averaged over about 0.1 eV, so beside a steep edge they take in its tail.", "The rest of the states lies in shells that aren't named, such as most elements' outer s, or in no orbital, as between the atoms. Most metals' empty p shells aren't projected on, so their neighbours' counts and shares take in part of that weight.", "These states are calculated without spin–orbit coupling, which would split Hf 5d."], "structure": {"cell": {"a": 3.17, "c": 19.639}, "sites": [["Al", "2b", 0, 0, 0.25], ["Hf", "2a", 0, 0, 0], ["Hf", "4f", "1/3", "2/3", 0.1344], ["N", "4f", "1/3", "2/3", 0.5654]], "relaxed_in": "r²SCAN", "starting_structure": "a calculated one, made by putting other elements into a structure from the Materials Project or the Crystallography Open Database and relaxing it with the learned potential PET-OMat"}, "values": {"filled_shells": {"Al 3p": {"electrons_per_atom": 2.2, "centre_eV": -2.63, "lower_mark_eV": -6.3, "upper_mark_eV": -0.9}, "Hf 5d": {"electrons_per_atom": 2.7, "centre_eV": -3.21, "lower_mark_eV": -6.7, "upper_mark_eV": -0.3}, "N 2p": {"electrons_per_atom": 4.1, "centre_eV": -5.55, "lower_mark_eV": -7.2, "upper_mark_eV": -3.8}}, "states_at_the_fermi_level_per_eV_per_atom": 0.28, "mean_states_per_eV_per_atom_in_ranges_from_the_fermi_level": {"−1.5 to 0 eV": 0.44, "−0.3 to 0 eV": 0.46, "0 to 0.3 eV": 0.22, "0 to 1.5 eV": 0.26}, "shares_at_the_fermi_level_percent": {"Hf 5d": 82, "N 2p": 8, "Al 3p": 5, "the rest": 5}, "states_at_the_fermi_level_per_eV_per_atom_of_its_element": {"Al 3p": 0.083, "Hf 5d": 0.47, "N 2p": 0.066}}, "ground_state": {"method": "r²SCAN", "program": "our DFT code", "energy_above_hull_meV_per_atom": 31, "magnetic_order": "none"}, "notes_on_the_results": {"notes": ["Within 1.5 eV of the Fermi level the density of states, per eV and atom and averaged over about 0.1 eV, is highest (0.64) at the upper end of that range. Within 1.5 eV of the Fermi level it is lowest (0.12) at +0.60 eV."]}, "run_times": {"this_property": ["Our DFT code, r²SCAN single point with density of states (12 atoms, 507 k-points, 2,304-point k-mesh for the density of states): 24 s on 16 vCPUs (AMD EPYC)."]}}